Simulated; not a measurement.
{"subject": "Diffusion of one F adatom on Au(111)", "series": ["Adatoms on Au(111), in which the adatom changes", "F adatoms on metals' close-packed faces, in which the substrate's metal changes"], "substrate": "The cell has Au₆₄ and one adatom, in 11.60 × 11.60 Å at 60°, and is 22.6 Å high. It was cut from the fcc crystal (a = 4.101 Å in r²SCAN+rVV10), with close-packed rows along x, and its lowest 32 atoms are held. The clean slab was relaxed in each semilocal method, also from one random shake, which found nothing lower by over 0.02 eV. No other reconstruction was tried, whatever the real face does.", "method": {"r²SCAN+rVV10": "Plane-wave PAW in the DFT code, with a cutoff of 570 eV (the middle of a smooth one), 3 × 3 k-points centred on Γ, Gaussian smearing of 0.15 eV extrapolated to zero, and a dipole correction. Sites and saddles were run without spin, unless a test of each found a lower magnetic state. Each site and saddle is converged to 0.03 eV/Å on DFT's own forces, and each saddle's DFT curvature along its path is negative or nearly zero, unless a doubt says otherwise. Forces had an SCF tolerance of 1e-6 eV an atom, which is looser than the default. Each energy had the default, and the program's search for lower electronic states.", "PBEsol": "Converged in the same way at its own lattice constant (-0.4%), with a cutoff of 510 eV. Its points began at r²SCAN+rVV10's, and it had no search of its own for other sites or paths.", "RPBE": "Converged in the same way at its own lattice constant (+2.4%), with a cutoff of 510 eV. Its points began at r²SCAN+rVV10's, and it had no search of its own for other sites or paths.", "search": "The learned potential PET-MAD-S v1.6.0, corrected to this case's 10 r²SCAN+rVV10 points, proposed the structures. From 6 unlike places it found 2 sites and traced 2 paths between sites. Exchange with the surface's atoms isn't covered. Every energy here is DFT's, but which sites a saddle joins, and the stability of each point in other directions, rest on that corrected potential.", "left_out": "The energies have no zero-point or thermal part, and no spin–orbit coupling. The cell is neutral, and the surface has no defects but those named."}, "known_errors": ["Against 87 measured barriers on flat faces, mostly of metals, r²SCAN+rVV10's median error is 26% (0.08 eV), more often too high than too low, which misses our mark of 20%. Between cases that share an adatom or a substrate and differ by over 0.1 eV, it has the right order in 169 of 186 pairs, with a mean error of 47% of the mean difference. The measurements have errors too, and those of different laboratories sometimes differ severalfold. On the 67 that all three have, the median errors are 25% in r²SCAN+rVV10, 26% in PBEsol and 19% in RPBE.", "Against 26 measured adsorption energies of metal atoms, nearly all on metals, r²SCAN+rVV10's median error is 26% (0.53 eV; always guessing the measured median gives 15%), and it binds too strongly in 21. That misses our mark of 10%.", "A harder search from other starts, begun on another potential, was made for 24 random cases of this sort. It changed none of 31 barriers by over 0.03 eV, and 2 more had a value in only one of the searches. Rearranged structures are only met by chance, and it met one over 0.1 eV below the usual search's lowest in 1 of those cases. In one its lowest site was 1.6 eV (20%) higher.", "In 15 random cases on flat metals, two more layers with a finer k-mesh and more vacuum changed barriers by a mean of 0.01 eV (2% of their mean size) and at most 0.03 eV, and adsorption energies by a mean of 0.04 eV (1% or less of their mean size) and at most 0.14 eV. In 1 case the larger cell gave no barrier. In one more the two cells' lowest sites were unlike structures, 2.8 eV apart.", "In 11 random cases on flat metals, a wider cell changed barriers by a mean of 0.01 eV (3% of their mean size) and at most 0.07 eV, and adsorption energies by a mean of 0.04 eV (1% of their mean size) and at most 0.11 eV. In one more the two cells' lowest sites were unlike structures, 1.1 eV apart."], "meanings": "An adsorption energy is from the clean slab and the free atom, and is negative where the atom binds. A barrier for hopping is the highest saddle on the lowest route that was found from the adatom's lowest site to a copy of it, less that site's energy. A structure counts as rearranged, and not as a site, if an atom of the slab has left its place, or if the adatom lies over 2 Å below where it would touch the slab from above (by covalent radii).", "energies_eV": {"barrier for hopping, in the easiest direction": {"r²SCAN+rVV10": 0.104, "PBEsol": 0.078, "RPBE": 0.082}, "adsorption energy": {"r²SCAN+rVV10": -2.988, "PBEsol": -3.184, "RPBE": -2.677}}, "agreement_between_methods": ["The barrier for hopping spans 0.026 eV among these 3 methods, or 30% of their mean size.", "The adsorption energy spans 0.507 eV among these 3 methods, or 17% of their mean size.", "They agree on the sign of each energy that more than one of them gives."], "rates_per_second": {"about": "At 25, 100, 250 and 400 °C, for crossing one copy of that saddle from the site that its barrier counts from, by transition-state theory with no tunnelling or recrossing. Every method takes r²SCAN+rVV10's prefactors, which treat the adatom alone, on a held slab, as a quantum harmonic oscillator. The prefactors haven't been checked against measurements, and an error of 0.1 eV in a barrier changes a rate 49-fold at 25 °C and 5.6-fold at 400 °C.", "hopping, in the easiest direction": {"prefactor": "3.4e12, 3.4e12, 3.4e12, 3.4e12 (from vibrations of 4.4, 4.4 and 8.0 THz at the site, and 5.1 and 8.9 THz across the saddle)", "note": "The barrier is under 3 kT from 100 °C in PBEsol and RPBE, and from 250 °C in r²SCAN+rVV10. The motion is then no longer by separate hops, and the rate is only a scale.", "r²SCAN+rVV10": "6.0e10, 1.4e11, 3.4e11, 5.7e11", "PBEsol": "1.7e11, 3.0e11, 6.1e11, 9.0e11", "RPBE": "1.4e11, 2.7e11, 5.6e11, 8.4e11", "fastest_over_slowest": "2.8, 2.2, 1.8, 1.6"}}, "routes_in_r²SCAN+rVV10": {"barrier for hopping, in the easiest direction": "Routes of this height span the whole plane. On the corrected potential one of them has 2 moves, of 1.7 and 1.7 Å, and advances by (2.9, 0.0) Å."}, "sites_and_saddles_in_r²SCAN+rVV10": {"lowest site": {"place": "an fcc hollow (above no atom of the second layer)", "nearest_neighbours_A": "3 Au at 2.34", "height_over_the_clean_slab's_outermost_atom_A": 1.4, "most_displaced_atom_of_the_slab": "Au, by 0.20 Å", "adatom's_Bader_charge_e": -0.66, "adatom's_Hirshfeld_moment_muB": 0.0, "change_in_the_work_function_eV": 0.24, "atoms_around_the_adatom_A": "F 0.00 0.00 0.00; Au 1.62 -0.93 -1.41; Au 0.00 1.87 -1.41; Au -1.62 -0.94 -1.41; Au 2.92 1.68 -1.43; Au -2.92 1.68 -1.43; Au 0.00 -3.38 -1.43; Au 1.43 0.83 -3.74; Au -1.44 0.83 -3.74; Au 0.00 -1.66 -3.74"}, "saddle of the hop": {"energy_over_the_lowest_site_eV": 0.104, "place": "0.3 Å from a bridge", "nearest_neighbours_A": "2 Au at 2.28", "height_over_the_clean_slab's_outermost_atom_A": 1.58, "most_displaced_atom_of_the_slab": "Au, by 0.14 Å", "adatom's_Bader_charge_e": -0.66, "adatom's_Hirshfeld_moment_muB": 0.0, "change_in_the_work_function_eV": 0.33, "adatom's_rough_share_of_the_motion_along_the_path": 0.94, "atoms_around_the_adatom_A": "F 0.00 0.00 0.00; Au -1.59 0.33 -1.60; Au 1.60 0.33 -1.59; Au 0.01 -2.26 -1.62; Au 0.01 2.88 -1.62; Au 0.01 -0.49 -3.91; Au -2.91 -2.22 -1.59; Au 2.93 -2.22 -1.59"}, "other site 1": {"energy_over_the_lowest_site_eV": 0.085, "place": "an hcp hollow (above an atom of the second layer)", "nearest_neighbours_A": "1 Au at 2.37, 2 Au at 2.38", "height_over_the_clean_slab's_outermost_atom_A": 1.53, "most_displaced_atom_of_the_slab": "Au, by 0.13 Å", "adatom's_Bader_charge_e": -0.66, "adatom's_Hirshfeld_moment_muB": 0.0, "change_in_the_work_function_eV": 0.31, "atoms_around_the_adatom_A": "F 0.00 0.00 0.00; Au 1.56 0.90 -1.55; Au -1.56 0.90 -1.55; Au -0.01 -1.80 -1.55; Au 2.92 -1.69 -1.55; Au 0.00 3.37 -1.55; Au -2.93 -1.69 -1.55; Au 0.00 0.00 -3.85"}}, "clean_surface": {"work_function_eV": {"r²SCAN+rVV10": 5.18, "PBEsol": 5.23, "RPBE": 4.95}, "top_layer's_d_band_centre_from_the_Fermi_level_eV": {"r²SCAN+rVV10": {"Au": -3.71}}}, "free_atom": {"moment_muB": {"r²SCAN+rVV10": 1.0, "PBEsol": 1.0, "RPBE": 1.0}}, "run_times": ["r²SCAN+rVV10 relaxation of a bulk metal in the DFT code (1 atoms): 8 s on 8 vCPUs (AMD EPYC).", "r²SCAN+rVV10 relaxation of a clean slab (64 atoms): 400 s on 16 vCPUs (AMD EPYC).", "search for sites and paths on the learned potential PET-MAD-S v1.6.0 (65 atoms): 132 s on 8 vCPUs (AMD EPYC).", "r²SCAN+rVV10 single points that steer the search in the DFT code, 3 runs (65 atoms): 84 to 390 s each on 16 vCPUs (AMD EPYC, AMD EPYC 9755).", "search for sites and paths on the learned potential PET-MAD-S v1.6.0, corrected to the DFT points so far, 4 runs (65 atoms): 88 to 355 s each on 8 vCPUs (AMD EPYC).", "r²SCAN+rVV10 points that settle a minimum, and its search for lower states, in the DFT code, 2 runs (65 atoms): 735 to 1,324 s each on 16 vCPUs (AMD EPYC, Intel Xeon).", "r²SCAN+rVV10 points that settle a saddle, and its search for lower states, in the DFT code (65 atoms): 1,801 s on 16 vCPUs (Intel Xeon).", "r²SCAN+rVV10 single point of a clean slab, with the search for lower states, in the DFT code (64 atoms): 752 s on 16 vCPUs (Intel Xeon).", "r²SCAN+rVV10 states of a free atom in the DFT code (1 atoms): 36 s on 8 vCPUs (AMD EPYC).", "r²SCAN+rVV10 single points for the adatom's vibrations in the DFT code, 2 runs (65 atoms): 414 to 432 s each on 16 vCPUs (Intel Xeon, Intel Xeon 6975P-C).", "PBEsol relaxation of a bulk metal in the DFT code (1 atoms): 7 s on 8 vCPUs (AMD EPYC).", "PBEsol relaxation of a clean slab, 2 runs (64 atoms): 18 to 185 s each on 16 vCPUs (AMD EPYC).", "PBEsol single point of a clean slab, with the search for lower states, in the DFT code (64 atoms): 234 s on 16 vCPUs (AMD EPYC).", "PBEsol states of a free atom in the DFT code (1 atoms): 11 s on 8 vCPUs (AMD EPYC).", "PBEsol points that settle a minimum, and its search for lower states, in the DFT code, 2 runs (65 atoms): 261 to 297 s each on 16 vCPUs (AMD EPYC).", "PBEsol points that settle a saddle, and its search for lower states, in the DFT code (65 atoms): 565 s on 16 vCPUs (Intel Xeon).", "RPBE relaxation of a bulk metal in the DFT code (1 atoms): 7 s on 8 vCPUs (AMD EPYC).", "RPBE relaxation of a clean slab, 2 runs (64 atoms): 19 to 195 s each on 16 vCPUs (AMD EPYC).", "RPBE single point of a clean slab, with the search for lower states, in the DFT code (64 atoms): 568 s on 16 vCPUs (AMD EPYC 9755).", "RPBE states of a free atom in the DFT code (1 atoms): 22 s on 8 vCPUs (AMD EPYC 9755).", "RPBE points that settle a minimum, and its search for lower states, in the DFT code, 2 runs (65 atoms): 286 to 375 s each on 16 vCPUs (AMD EPYC).", "RPBE points that settle a saddle, and its search for lower states, in the DFT code (65 atoms): 411 s on 16 vCPUs (Intel Xeon)."]}